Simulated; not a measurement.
{"formula": "(O2)FeF6", "space_group": "P-1", "property": "effective masses", "method": {"name": "r²SCAN+rVV10 without spin–orbit coupling or phonons, as the bare bands' conductivity masses, averaged over each edge's carriers at 300 K", "program": "The DFT code and BoltzTraP2 26.3.1", "known_error": "We have no test on magnets or on crystals of molecules or on bands as narrow as its electrons' and holes', whose masses depend strongly on the functional, and whose real carriers often hop as small polarons."}, "notes": ["A carrier's mass is the harmonic mean over directions.", "The distance to the next band is the least at one k-point, among the states within 0.1 eV of the edge.", "The moments are held in their order, which a real crystal may have lost at 300 K. Another order, even of nearly the same energy, can halve or double a heavy mass.", "Values are capped at 50 mₑ. A heavier mass is only rough, and the interpolation's noise can make it far too light.", "The remaining notes are on the crystal's structure and ground state.", "Without a U, the gap in r²SCAN+rVV10 of a compound with moments on an open d shell can be several times too narrow.", "r²SCAN+rVV10 can choose the wrong magnetic order, or give one to a crystal that really has none."], "caution": "Some of these results are doubtful; see the notes after them.", "structure": {"cell": {"a": 4.883, "b": 4.933, "c": 4.816, "alpha": 73.91, "beta": 97.71, "gamma": 77.62}, "sites": [["Fe", "1a", 0, 0, 0], ["O", "2i", 0.4841, 0.4155, 0.4443], ["F", "2i", 0.0809, 0.2001, 0.6788], ["F", "2i", 0.3047, 0.0361, 0.2104], ["F", "2i", 0.2091, 0.6743, 0.9726]], "relaxed_in": "r²SCAN+rVV10", "starting_structure": "a calculated one, made by putting other elements into a structure from the Materials Project or the Crystallography Open Database and relaxing it with the learned potential PET-OMat"}, "values": {"electron_mass_mₑ": "over 50", "electron_masses_by_direction_mₑ": {"at 5° from [1−11]": 46, "at 10° from [1−1−1]": "over 50", "at 6° from [110]": "over 50"}, "electron_density_of_states_mass_mₑ": 35, "effective_density_of_conduction_states_at_300_K_per_cm3": 5.3e+21, "distance_to_the_next_conduction_band_of_its_spin_eV": 0.64, "hole_mass_mₑ": 19, "hole_masses_by_direction_mₑ": {"at 11° from c": 8.3, "at 12° from b": 46, "at 11° from the normal to the bc plane": "over 50"}, "hole_density_of_states_mass_mₑ": 18, "effective_density_of_valence_states_at_300_K_per_cm3": 1.9e+21, "distance_to_the_next_valence_band_of_its_spin_eV": 0.18}, "ground_state": {"method": "r²SCAN+rVV10", "program": "dft", "energy_above_hull_meV_per_atom": 0, "magnetic_order": "antiferromagnetic"}, "notes_on_the_results": {"notes": ["Electrons: 45.5 mₑ at 5° from [1−11], 350 at 10° from [1−1−1] and 5300 at 6° from [110], with a harmonic mean of 120. Their density-of-states mass, with all bands and valleys, is 35.4 mₑ. At the edge's own wavevector, the next band of its spin lies 0.65 eV higher. Among the states within 0.1 eV of the edge, that vertical distance falls to about 0.64 eV.", "Holes: 8.27 mₑ at 11° from c, 46.0 at 12° from b and 71 at 11° from the normal to the bc plane, with a harmonic mean of 19.1. Their density-of-states mass, with all bands and valleys, is 17.8 mₑ. At the edge's own wavevector, the next band of its spin lies 0.34 eV lower. Among the states within 0.1 eV of the edge, that vertical distance falls to about 0.18 eV.", "The gap of these bands, 1.17 eV, is well under HSE06's, 2.74, but HSE06 can overstate the gaps of such compounds, so either may be the nearer.", "The magnetic cell is twice as large as the crystal's primitive cell. That folds the bands, so the next band can be the same one, brought from another wavevector.", "The remaining notes are on the crystal's structure and ground state.", "The crystal's relaxation moved far from the starting structure."]}, "run_times": {"this_property": ["r²SCAN+rVV10 single point with band energies, 4 runs (18 atoms, 192 k-points, spin-polarised): from 22 s (bands at 146 k-points) to 2.4 min (bands at 320 k-points) on 16 vCPUs (Intel Xeon), summing to 5.2 min.", "r²SCAN+rVV10 single point with band energies (18 atoms, 192 k-points, bands at 2 k-points, spin-polarised): 54 s on 4 vCPUs (Intel Xeon).", "BoltzTraP2, band interpolation and Boltzmann transport (18 atoms, 12 bands, 340 irreducible k-points): 8 s on 4 vCPUs (AMD EPYC).", "Together these used 88 vCPU-minutes."]}}